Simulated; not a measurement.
{"formula": "NiCu4Zn5", "space_group": "P4/mmm", "property": "Bader charges", "method": {"name": "r²SCAN, with Bader's analysis of the density", "program": "our DFT code", "known_error": "In our tests on over 100 crystals, our DFT code's and VASP's mean charges of an element differed by 0.01 e in the median, and by about 0.3 e at most, in perchlorates, where our DFT code's match a calculation with all the electrons."}, "notes": ["A Bader charge is not an oxidation state: in a salt it's usually smaller, and in an alloy it also counts how the atoms share the space.", "Our own script averages the atoms' charges, and gives any maximum of the density on a bond between two like atoms of a non-metal or metalloid to those atoms.", "Electrons between the atoms, as in an electride, count as an atom's unless the density has a maximum there."], "structure": {"cell": {"a": 2.836, "c": 15.25}, "sites": [["Ni", "1a", 0, 0, 0], ["Cu", "2g", 0, 0, 0.1959], ["Cu", "2g", 0, 0, 0.3992], ["Zn", "1d", 0.5, 0.5, 0.5], ["Zn", "2h", 0.5, 0.5, 0.0946], ["Zn", "2h", 0.5, 0.5, 0.2976]], "relaxed_in": "r²SCAN", "starting_structure": "a calculated one from the Alexandria database"}, "values": {"mean_charges_e": {"Ni": -0.26, "Cu": -0.17, "Zn": 0.18}, "mean_basin_volumes_Å3": {"Ni": 12.2, "Cu": 12.6, "Zn": 12.0}}, "ground_state": {"method": "r²SCAN", "program": "our DFT code", "energy_above_hull_meV_per_atom": 6, "magnetic_order": "none"}, "run_times": {"this_property": ["Our DFT code, r²SCAN single point with Bader charges (10 atoms, 784 k-points): 67 s on 4 vCPUs (Intel Xeon)."]}}